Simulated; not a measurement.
{"formula": "ScNi3Cu2", "space_group": "P6/mmm", "property": "relaxed structure and formation energy", "method": {"name": "r²SCAN", "program": "dft", "known_error": "On alloys and other crystals with few anions or none in our tests, it missed measured formation enthalpies by 0.05 eV per atom and volumes by 1.5% on average. Its competing phases and elements may have used any of our builds. Put on one zero, their energies agreed within 0.13 meV per atom in nine of ten, but about one magnetic run in fifty ended in another state."}, "notes": ["A learned potential took the relaxation's first steps, and DFT finished it. No distortion of lower symmetry was looked for, except any that an order of spins or orbitals brings, so the crystal may be unstable against one.", "The hull is built from a list of measured and predicted phases of these elements, in the same method. Most of those were relaxed by a learned potential and then loosely by DFT, which in a few left the potential's cell as it was.", "In our tests the cohesive energies of 22 transition metals missed by 0.4 eV per atom on average, and a compound carries its elements' errors in proportion.", "The states at the Fermi level are averaged over about 0.1 eV.", "The formation energy is relative to hcp Sc (ferromagnetic in r²SCAN, unlike the real metal; the moments lower that metal by about 40 meV per Sc atom), ferromagnetic fcc Ni and fcc Cu.", "Our list of phases has no other structure of this formula, so none was compared."], "structure": {"cell": {"a": 4.759, "c": 3.939}, "sites": [["Sc", "1a", 0, 0, 0], ["Ni", "3g", 0.5, 0, 0.5], ["Cu", "2c", "1/3", "2/3", 0]], "relaxed_in": "r²SCAN", "before_relaxation": {"source": "a calculated one from the Alexandria database", "space_group": "P6/mmm", "cell": {"a": 4.816, "c": 3.981}, "sites": [["Sc", "1a", 0, 0, 0], ["Ni", "3g", 0.5, 0, 0.5], ["Cu", "2c", "1/3", "2/3", 0]]}}, "values": {"formation_energy_eV_per_atom": -0.19, "energy_above_hull_meV_per_atom": 77, "cohesive_energy_eV_per_atom": 4.49, "band_gap_eV": 0.0, "states_at_fermi_level_per_eV_per_atom": 0.7, "unenhanced_sommerfeld_coefficient_mJ_per_K2_per_mol_of_atoms": 1.66, "density_g_per_cm3": 7.48, "volume_Å3_per_atom": 12.88, "magnetic_order": "none", "dimensions_of_bonding": 3, "is_polar": false, "nearest_neighbours_Å": {"Ni–Ni": 2.38, "Ni–Cu": 2.4, "Sc–Cu": 2.75}, "neighbours": {"Sc": "6 Cu at 2.75 Å and 12 Ni at 3.09 Å", "Ni": "4 Ni at 2.38 Å, 4 Cu at 2.40 Å and 4 Sc at 3.09 Å [distorted icosahedron]", "Cu": "6 Ni at 2.40 Å, 3 Cu at 2.75 Å and 3 Sc at 2.75 Å"}, "shortest_distances_of_other_pairs_Å": {"Sc–Sc": 3.94}, "lowest_mixture_of_other_formulas": [{"formula": "ScNi3", "space_group": "R-3m", "share_of_atoms": 0.667, "formation_energy_eV_per_atom": -0.401, "structure_is_by_analogy": true}, {"formula": "Cu", "share_of_atoms": 0.333}], "energy_above_that_mixture_meV_per_atom": 77}, "notes_on_the_results": {"notes": ["No lower state came from starting with parallel or opposed spins. The first, coarse run had moments, which died in the relaxation."]}, "run_times": {"relaxation_and_ground_state": ["The learned potential PET-OMat, first guess at the structure, which DFT may not use (6 atoms): 11 s on 4 vCPUs (AMD EPYC).", "r²SCAN single point, 10 runs: from 7 s (6 atoms, 576 k-points, light settings) to 54 s (12 atoms, 320 k-points, spin-polarised, light settings) on 4 vCPUs (Intel Xeon), summing to 2.6 min.", "r²SCAN single point, 3 runs (12 atoms, spin-polarised, light settings): from 12 s (288 k-points) to 16 s (320 k-points) on 16 vCPUs (AMD EPYC), summing to 43 s.", "r²SCAN relaxation, 2 runs (6 atoms, 640 k-points, spin-polarised, 5 steps): 8 to 13 s each on 16 vCPUs (AMD EPYC).", "r²SCAN single point with band energies (6 atoms, 640 k-points, bands at 234 k-points): 17 s on 4 vCPUs (Intel Xeon).", "Together these used 29 vCPU-minutes."]}}